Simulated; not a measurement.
{"formula": "Zn3(PO4)2", "space_group": "P2_1/c", "property": "band gap under pressure", "method": {"name": "r²SCAN, from cells of slightly less and more volume with the shape and atoms relaxed, at 0 K", "program": "dft", "known_error": "In our tests of r²SCAN on nine mostly stiff crystals without moments, the gap's dE/d ln V was on average 1.0 eV from the measured one and its dE/dP 7 meV per GPa, though a soft crystal's error per GPa can be many times that."}, "notes": ["The remaining notes are on the crystal's structure and ground state.", "A crystal with this formula and space group has been made, but this one began from another, predicted structure, and needn't have the same arrangement of atoms.", "The gap in r²SCAN is typically 20 to 30% too narrow, by our tests."], "caution": "The crystal's structure or ground state is in some doubt; see the notes after the results.", "values": {"gap_slope_with_pressure_meV_per_GPa": 43.5, "gap_slope_with_log_volume_eV": -3.68, "least_direct_gap_slope_with_log_volume_eV": -5.73, "hydrostatic_bulk_modulus_GPa": 84.7}, "structure": {"cell": {"a": 4.886, "b": 9.214, "c": 8.071, "beta": 126.95}, "sites": [["Zn", "2a", 0, 0, 0], ["Zn", "4e", 0.1515, 0.1295, 0.6592], ["P", "4e", 0.3402, 0.6837, 0.3392], ["O", "4e", 0.0858, 0.5867, 0.1517], ["O", "4e", 0.2113, 0.6594, 0.8032], ["O", "4e", 0.3114, 0.1786, 0.126], ["O", "4e", 0.381, 0.6213, 0.5314]], "relaxed_in": "r²SCAN", "starting_structure": "a calculated one from the Alexandria database"}, "ground_state": {"method": "r²SCAN", "program": "dft", "energy_above_hull_meV_per_atom": 8, "band_gap_eV": 3.78, "magnetic_order": "none"}, "notes_on_the_results": {"notes": ["With 2% less and more volume (steps of 0.02 in ln V), and the shape and atoms relaxed, the pressure changes by +1.83 and −1.56 GPa, which is a bulk modulus of 84.7 GPa. Each 1% of volume changes a by 0.29%, b by 0.18% and c by 0.32%, and the angles too.", "The r²SCAN gap changes by +79 meV when squeezed and by −68 meV when stretched, so dE/d ln V is −3.68 eV and dE/dP is 43.5 meV per GPa.", "The least direct gap changes by +117 meV when squeezed and by −112 meV when stretched, so its dE/d ln V is −5.73 eV and its dE/dP is 67.6 meV per GPa.", "The remaining notes are on the crystal's structure and ground state.", "The crystal lies 8 meV per atom above another structure of this formula, a measured one (COD 1534346) in space group C2/c."]}, "run_times": {"this_property": ["r²SCAN relaxation in a fixed cell, 9 runs (26 atoms, 120 k-points): from 24 s (4 steps) to 54 s (5 steps) on 16 vCPUs (Intel Xeon), summing to 5.6 min.", "r²SCAN single point with band energies, 3 runs (26 atoms, 36 k-points, bands at 57 k-points): 12 to 25 s each on 16 vCPUs (Intel Xeon), summing to 55 s.", "Together these used 1.7 vCPU-hours."]}}